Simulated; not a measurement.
{"formula": "SrNiPdGa2", "space_group": "I-4m2", "property": "Bader charges", "method": {"name": "r²SCAN, with Bader's analysis of the density", "program": "our DFT code", "known_error": "In our tests on over 100 crystals, our DFT code's and VASP's mean charges of an element differed by 0.01 e in the median, and by about 0.3 e at most, in perchlorates, where our DFT code's match a calculation with all the electrons."}, "notes": ["A Bader charge is not an oxidation state: in a salt it's usually smaller, and in an alloy it also counts how the atoms share the space.", "Our own script averages the atoms' charges, and gives any maximum of the density on a bond between two like atoms of a non-metal or metalloid to those atoms.", "Electrons between the atoms, as in an electride, count as an atom's unless the density has a maximum there."], "values": {"mean_charges_e": {"Sr": 1.4, "Ni": -0.42, "Pd": -0.82, "Ga": -0.08}, "mean_basin_volumes_Å3": {"Sr": 18.6, "Ni": 17.3, "Pd": 21.9, "Ga": 19.2}}, "structure": {"cell": {"a": 4.308, "c": 10.349}, "sites": [["Sr", "2a", 0, 0, 0], ["Ni", "2c", 0, 0.5, 0.25], ["Pd", "2d", 0, 0.5, 0.75], ["Ga", "4e", 0, 0, 0.3634]], "relaxed_in": "r²SCAN", "starting_structure": "a calculated one from the Alexandria database"}, "ground_state": {"method": "r²SCAN", "program": "our DFT code", "energy_above_hull_meV_per_atom": 73, "magnetic_order": "none"}, "run_times": {"this_property": ["Our DFT code, r²SCAN single point with Bader charges (5 atoms, 972 k-points): 21 s on 4 vCPUs (AMD EPYC)."]}}